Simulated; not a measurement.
{"material": "amorphous SiO₂/largely crystalline HfO₂ with an oxide layer of 75% Te and 25% Dy", "family": "dipole layers between amorphous silica and largely crystalline hafnia", "design": {"dopant": "Te", "codopant": "Dy", "share": 25}, "added_cations_1e14_per_cm2": {"Dy": 1.81, "Te": 5.44}, "method": "Learned potentials made this structure. NEP89 quenched the two films, and PET-MAD relaxed them, and then, with every mass set to 25 u, melted the middle of the stack at 5000 K, held it at 3200 K for 4.5 ps, cooled it to 1400 K in 9 ps and then to 100 K, and relaxed it. r²SCAN in our DFT code at 500 eV (PAW, Γ point, dipole correction) then relaxed it for up to 12 steps, towards 0.12 eV/Å. Atoms tagged 0 stayed where the potentials put them, and those tagged 2 moved as one body. The undoped stacks' and crystalline oxides' values were calculated beforehand in our DFT code, with the same PAW files. A threshold shift is the vacuum step of a blank, which is the same stack with a layer of HfO₂, less this stack's. The learned potential is poor for open 4f shells, so it melted Y in place of Dy, and only the DFT relaxation tells the two apart. There Dy is trivalent, with its 4f electrons held in the core, so their levels are left out of the gap.", "check_against_measurements": "This method missed its check: for six elements, differences between mean shifts were 0.32 V off, where 0.25 was allowed and predicting no change gives 0.44. That supports a large change's direction, and not its size. The other quantities are unchecked. Measured with Dy alone, in other stacks: about −0.25 V from a 1 nm cap, of which an unknown share reached the interface (Van Elshocht et al., Journal of Vacuum Science and Technology B 27, 209, 2009). No measured shift was compared for Te.", "limits": "There is no silicon channel, gate metal or fixed charge, and the layer was put at the interface by hand. The potentials have no explicit long-range electrostatics. PET-MAD's energies favour large dipoles more than r²SCAN's do, so it probably exaggerates differences between layers. The slab's free faces can set its gap. The melt's height is fixed by an assumed volume for each oxide, which the added thickness mostly repeats.", "note": "This is one small glass. Its step scatters from glass to glass by 0.6 to 1.2 V, depending on the layer, so only the mean of many is a prediction. A state's shares are as our DFT code divides it among the atoms, and another division would give other shares.", "caution": "Some of these results are doubtful; see the notes after them.", "zero_of_the_shifts": "The blank only adds HfO₂ to HfO₂, which should shift nothing, yet its vacuum step lies 0.26 ± 0.05 V from that of the stack with no layer, for an unknown cause. So the zero of these shifts is unsure by about that much, and those from the blank were mostly more negative than the measured ones.", "threshold_shift_of_all_cells_V": {"mean": -0.775, "standard_error": 0.076, "cells": 127, "mean_from_the_stack_with_no_layer": -0.503}, "r2SCAN": {"vacuum_step_hafnia_less_silica_eV": -0.049, "slab_gap_eV": 2.661, "highest_filled_state_shares": {"O": 0.95, "Si": 0.0, "Hf": 0.05, "Te": 0.0, "Dy": 0.0}, "lowest_empty_state_shares": {"O": 0.44, "Si": 0.0, "Hf": 0.05, "Te": 0.5, "Dy": 0.01}, "threshold_shift_V": -0.919, "largest_force_left_eV_per_angstrom": 0.091, "dopants": {"Dy": {"effective_coordination_number": 4.88, "oxygen_bond_angstrom": 2.244, "share_of_its_oxygens_on_Si": 0.27, "share_of_its_oxygens_on_Hf": 0.36}, "Te": {"effective_coordination_number": 3.05, "oxygen_bond_angstrom": 1.897, "share_of_its_oxygens_on_Si": 0.06, "share_of_its_oxygens_on_Hf": 0.59}}, "Si_O_Si_bridges": 46, "oxygens_on_one_Si": 4, "O_O_bonds": 0}, "structure_from_the_learned_potentials": {"cell_angstrom": [10.5, 10.5, 30.0], "elements": "O O O Si O O Si O O Si Si Si O O Si Si O Si O Si O Si Si Si O O Si O Si O O O Si Si O O Si O O Si O O Si O O O O O O O O O O Si O Si Si O O Si O O O O O O O O Si O O O O Hf Hf O O O O O O O O Hf Hf O O Hf O O O Hf O O O O Hf Hf O O O O Hf O Hf O O O Hf O Hf Hf O O O O O Hf Hf Hf O O O Hf Hf O O Hf O Hf O O O Hf O Hf O O O O Hf O Hf O O O O O O Te O O O Te O O Te Dy Te O O Te O O O Te Dy", "tags": "01101111001111000100001000001101110101111011110100001100111001111000101021211221222121121211111111222211122221221211122112212211122222112112221111111111111111111111111", "positions_angstrom": [[9.99, 1.163, 5.369], [6.999, 0.887, 11.072], [3.337, 2.029, 15.929], [6.334, 0.602, 7.158], [10.339, 8.182, 9.275], [9.42, 6.791, 11.206], [9.742, 5.222, 10.725], [0.417, 9.201, 11.415], [8.33, 4.993, 7.861], [7.31, 4.896, 9.125], [0.05, 1.544, 9.188], [4.27, 8.666, 9.802], [8.332, 9.218, 10.515], [0.409, 2.664, 10.293], [10.016, 8.405, 7.749], [2.273, 7.023, 6.979], [2.165, 5.665, 6.081], [6.103, 6.723, 11.26], [5.89, 4.426, 8.445], [10.462, 2.546, 6.158], [2.137, 4.033, 8.15], [7.879, 7.685, 5.935], [3.094, 3.49, 11.572], [8.198, 4.75, 6.244], [9.816, 9.944, 7.248], [5.176, 10.099, 6.606], [4.969, 8.501, 6.828], [7.59, 0.715, 6.14], [6.483, 1.315, 12.553], [6.807, 6.283, 9.87], [8.616, 7.689, 7.373], [3.762, 2.266, 10.706], [0.246, 2.854, 11.907], [9.685, 8.357, 10.731], [2.608, 6.528, 8.504], [8.404, 4.4, 10.24], [9.007, 10.452, 5.923], [1.791, 2.976, 12.397], [2.811, 4.754, 10.59], [7.812, 0.152, 9.913], [4.904, 0.804, 12.582], [3.49, 7.952, 6.384], [5.593, 4.139, 13.14], [6.981, 7.694, 12.266], [9.092, 1.031, 9.568], [4.661, 10.226, 10.15], [8.546, 9.016, 5.172], [10.171, 4.398, 12.054], [6.987, 0.029, 8.523], [0.841, 7.789, 7.028], [8.214, 6.169, 5.401], [1.482, 3.083, 5.797], [4.794, 7.614, 10.924], [4.004, 0.745, 11.233], [6.249, 7.796, 6.09], [5.566, 3.624, 7.046], [2.0, 5.199, 9.255], [5.92, 5.426, 12.189], [1.128, 0.329, 9.362], [2.477, 4.132, 6.565], [10.492, 2.224, 7.74], [7.288, 0.673, 13.755], [2.538, 0.138, 11.622], [2.638, 8.723, 9.862], [4.022, 3.88, 12.817], [5.664, 2.043, 7.358], [4.088, 3.887, 6.418], [4.992, 8.235, 8.417], [1.645, 9.821, 10.526], [6.736, 4.058, 5.998], [0.433, 5.401, 9.649], [9.41, 3.754, 5.814], [3.551, 0.407, 22.815], [9.093, 0.412, 20.691], [2.139, 5.664, 23.299], [5.101, 7.759, 18.874], [2.432, 9.192, 21.166], [8.76, 2.165, 24.779], [8.762, 9.161, 24.78], [7.767, 5.739, 21.205], [1.024, 0.414, 23.014], [6.275, 3.915, 23.015], [0.702, 9.165, 24.826], [3.93, 7.275, 20.723], [10.056, 0.413, 24.406], [0.033, 7.46, 19.203], [10.112, 2.335, 20.695], [2.14, 9.163, 23.3], [4.848, 5.55, 20.654], [8.761, 5.665, 24.782], [0.764, 0.419, 15.056], [8.808, 4.012, 20.817], [7.579, 2.232, 21.143], [10.49, 0.295, 19.218], [4.912, 2.164, 20.963], [5.215, 0.411, 19.11], [9.068, 7.405, 20.67], [6.308, 2.101, 19.438], [8.803, 7.408, 22.822], [3.51, 9.161, 24.773], [8.804, 0.409, 22.823], [0.701, 2.164, 24.827], [1.196, 9.154, 19.539], [10.099, 2.583, 17.763], [1.288, 5.797, 19.367], [6.276, 0.416, 23.014], [3.55, 3.911, 22.816], [1.022, 3.914, 23.011], [4.803, 7.414, 24.401], [1.288, 7.015, 15.179], [7.391, 9.165, 23.307], [2.138, 2.165, 23.299], [7.646, 9.132, 21.158], [5.949, 2.164, 24.828], [2.981, 9.659, 15.105], [6.931, 2.413, 17.154], [2.364, 5.638, 21.166], [4.803, 0.413, 24.4], [10.056, 3.913, 24.405], [1.134, 8.945, 15.804], [2.343, 2.132, 21.141], [1.025, 7.413, 23.013], [6.276, 7.415, 23.016], [3.766, 3.883, 20.573], [4.803, 3.913, 24.4], [5.95, 5.663, 24.828], [3.277, 5.333, 16.475], [1.14, 2.023, 19.417], [0.579, 5.446, 17.377], [7.39, 2.165, 23.306], [3.508, 2.162, 24.77], [3.51, 5.665, 24.771], [0.703, 5.662, 24.826], [10.055, 7.413, 24.405], [7.884, 3.819, 19.006], [6.444, 9.306, 19.504], [3.552, 7.409, 22.815], [2.117, 3.869, 19.171], [4.977, 9.114, 20.922], [8.8, 3.912, 22.823], [7.39, 5.664, 23.308], [5.95, 9.166, 24.827], [3.808, 0.392, 20.702], [5.794, 4.297, 14.695], [9.338, 8.53, 13.3], [8.025, 7.951, 18.956], [6.007, 5.797, 17.11], [10.156, 9.132, 21.029], [2.573, 7.332, 19.25], [2.651, 0.947, 14.57], [7.704, 0.454, 19.247], [10.188, 5.416, 20.518], [4.879, 3.423, 18.787], [8.538, 3.456, 17.249], [2.464, 0.475, 19.217], [9.473, 9.049, 16.188], [5.067, 7.375, 17.027], [4.907, 3.705, 16.603], [8.286, 6.996, 13.476], [6.643, 8.677, 17.074], [9.97, 1.711, 12.67], [1.542, 5.242, 15.8], [1.622, 9.036, 17.545], [6.488, 2.93, 12.537], [7.403, 7.483, 15.054], [8.348, 7.689, 16.958], [9.29, 0.141, 13.944]]}, "structure_after_r2SCAN": {"cell_angstrom": [10.5, 10.5, 30.0], "elements": "O O O Si O O Si O O Si Si Si O O Si Si O Si O Si O Si Si Si O O Si O Si O O O Si Si O O Si O O Si O O Si O O O O O O O O O O Si O Si Si O O Si O O O O O O O O Si O O O O Hf Hf O O O O O O O O Hf Hf O O Hf O O O Hf O O O O Hf Hf O O O O Hf O Hf O O O Hf O Hf Hf O O O O O Hf Hf Hf O O O Hf Hf O O Hf O Hf O O O Hf O Hf O O O O Hf O Hf O O O O O O Te O O O Te O O Te Dy Te O O Te O O O Te Dy", "tags": "01101111001111000100001000001101110101111011110100001100111001111000101021211221222121121211111111222211122221221211122112212211122222112112221111111111111111111111111", "positions_angstrom": [[9.99, 1.163, 5.369], [7.002, 0.953, 11.063], [3.282, 2.548, 16.056], [6.334, 0.602, 7.158], [10.297, 8.208, 9.285], [9.394, 6.819, 11.216], [9.733, 5.263, 10.739], [0.457, 9.209, 11.391], [8.33, 4.993, 7.861], [7.31, 4.896, 9.125], [0.046, 1.572, 9.202], [4.27, 8.682, 9.798], [8.317, 9.249, 10.509], [0.401, 2.709, 10.287], [10.016, 8.405, 7.749], [2.273, 7.023, 6.979], [2.165, 5.665, 6.081], [6.083, 6.737, 11.244], [5.89, 4.426, 8.445], [10.462, 2.546, 6.158], [2.137, 4.033, 8.15], [7.879, 7.685, 5.935], [3.112, 3.507, 11.584], [8.198, 4.75, 6.244], [9.816, 9.944, 7.248], [5.176, 10.099, 6.606], [4.969, 8.501, 6.828], [7.59, 0.715, 6.14], [6.506, 1.356, 12.562], [6.808, 6.295, 9.857], [8.616, 7.689, 7.373], [3.78, 2.274, 10.734], [0.24, 2.899, 11.903], [9.673, 8.396, 10.773], [2.608, 6.528, 8.504], [8.408, 4.419, 10.24], [9.007, 10.452, 5.923], [1.788, 3.016, 12.387], [2.833, 4.76, 10.583], [7.808, 0.18, 9.919], [4.94, 0.82, 12.598], [3.49, 7.952, 6.384], [5.599, 4.198, 13.165], [6.896, 7.741, 12.272], [9.084, 1.062, 9.56], [4.687, 10.225, 10.178], [8.546, 9.016, 5.172], [10.169, 4.44, 12.063], [6.987, 0.029, 8.523], [0.841, 7.789, 7.028], [8.214, 6.169, 5.401], [1.482, 3.083, 5.797], [4.756, 7.596, 10.897], [4.031, 0.75, 11.263], [6.249, 7.796, 6.09], [5.566, 3.624, 7.046], [1.998, 5.201, 9.262], [5.91, 5.435, 12.151], [1.134, 0.374, 9.372], [2.477, 4.132, 6.565], [10.492, 2.224, 7.74], [7.332, 0.73, 13.757], [2.564, 0.14, 11.632], [2.644, 8.77, 9.807], [4.028, 3.902, 12.839], [5.664, 2.043, 7.358], [4.088, 3.887, 6.418], [4.992, 8.235, 8.417], [1.665, 9.853, 10.518], [6.736, 4.058, 5.998], [0.44, 5.428, 9.668], [9.41, 3.754, 5.814], [3.71, 0.929, 22.95], [9.239, 0.966, 20.826], [2.298, 6.186, 23.434], [5.429, 8.107, 19.074], [2.6, 9.694, 21.296], [8.918, 2.687, 24.914], [8.92, 9.683, 24.915], [7.942, 6.284, 21.322], [1.182, 0.936, 23.149], [6.434, 4.438, 23.15], [0.86, 9.687, 24.961], [4.105, 7.77, 20.867], [10.214, 0.936, 24.541], [0.252, 7.968, 19.444], [10.264, 2.872, 20.821], [2.298, 9.686, 23.435], [5.008, 6.03, 20.843], [8.919, 6.188, 24.916], [0.861, 0.806, 15.074], [8.959, 4.537, 20.951], [7.736, 2.746, 21.267], [10.639, 0.84, 19.366], [5.072, 2.672, 21.094], [5.366, 0.912, 19.232], [9.228, 7.93, 20.815], [6.453, 2.608, 19.574], [8.962, 7.93, 22.957], [3.668, 9.684, 24.908], [8.962, 0.932, 22.958], [0.86, 2.687, 24.962], [1.326, 9.706, 19.71], [10.201, 3.119, 17.879], [1.48, 6.319, 19.493], [6.434, 0.938, 23.149], [3.709, 4.433, 22.951], [1.181, 4.436, 23.146], [4.962, 7.936, 24.536], [1.472, 7.496, 15.27], [7.55, 9.687, 23.442], [2.296, 2.687, 23.434], [7.796, 9.601, 21.257], [6.108, 2.686, 24.963], [3.149, 10.161, 15.387], [7.065, 2.911, 17.275], [2.518, 6.185, 21.285], [4.961, 0.935, 24.535], [10.214, 4.436, 24.54], [1.294, 9.402, 15.945], [2.497, 2.652, 21.265], [1.183, 7.935, 23.148], [6.435, 7.938, 23.151], [3.924, 4.385, 20.709], [4.962, 4.436, 24.535], [6.108, 6.186, 24.963], [3.379, 5.755, 16.525], [1.3, 2.556, 19.56], [0.733, 6.033, 17.488], [7.548, 2.687, 23.441], [3.667, 2.684, 24.905], [3.669, 6.187, 24.906], [0.862, 6.185, 24.961], [10.214, 7.935, 24.54], [8.014, 4.335, 19.131], [6.606, 9.82, 19.626], [3.711, 7.932, 22.95], [2.28, 4.383, 19.277], [5.135, 9.632, 21.03], [8.959, 4.434, 22.958], [7.549, 6.187, 23.443], [6.108, 9.688, 24.962], [3.962, 0.896, 20.835], [5.818, 4.461, 14.704], [9.268, 8.69, 13.11], [8.286, 8.564, 18.957], [6.049, 6.23, 17.113], [10.297, 9.684, 21.175], [2.838, 7.814, 19.302], [2.736, 1.377, 14.719], [7.852, 0.972, 19.378], [10.352, 5.875, 20.595], [5.019, 3.919, 18.904], [8.638, 3.975, 17.379], [2.62, 0.994, 19.344], [9.555, 9.46, 16.162], [5.128, 7.805, 17.251], [4.97, 4.135, 16.707], [8.219, 7.205, 13.527], [6.704, 9.092, 17.109], [9.952, 1.761, 12.654], [1.635, 5.724, 15.905], [1.623, 9.506, 17.705], [6.486, 2.97, 12.588], [7.462, 7.927, 15.05], [8.419, 8.156, 17.027], [9.323, 0.231, 14.009]]}, "notes_on_the_results": {"known_limit": "Where our DFT code holds a lanthanide's 4f shell in the core, it uses pslibrary's PAW files with an added f projector. That projector was set by agreement with VASP, so a repeat in VASP isn't wholly independent. "}, "run_times": ["melt and quench of 2 cells with the learned potential PET-MAD, 64 runs (167 atoms): 2,079 to 9,464 s each on 4 vCPUs (AMD EPYC, Intel Xeon).", "r²SCAN relaxation in our DFT code, 127 runs (167 atoms): 166 to 764 s each on 16 vCPUs (AMD EPYC, Intel Xeon).", "HSE06 single point in our DFT code, 4 runs (167 atoms): 463 to 773 s each on 16 vCPUs (AMD EPYC)."]}